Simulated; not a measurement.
{"formula": "Cs3CuHf2Te10", "space_group": "P-1", "property": "refractive index and optical absorption", "method": {"name": "r²SCAN+rVV10 by independent particles, moved to HSE06's gap, without excitons, local fields, phonons or spin–orbit coupling", "program": "dft", "known_error": "In our tests on 54 crystals with direct gaps over 1.2 eV, it missed the refractive index measured below the gap by 3% on average, while Abbe numbers were about a quarter too high, and absorption near the edge was often only half the measured."}, "notes": ["If p, d or f levels of Te form a band edge, spin–orbit coupling mixes them, which can brighten a weak or forbidden transition, though not one that parity forbids.", "The onsets share the error of HSE06's gap. In our tests on nine compounds of Cu with an early transition metal, HSE06 was usually too wide, by 0.3 eV on average, and in two such oxides of Ag it was within 0.25.", "Coordinates of k are in the reciprocal axes of the conventional cell.", "The remaining notes are on the crystal's structure and ground state.", "r²SCAN+rVV10 puts Cu's and Ag's filled d levels too high, so such a compound's gap is typically 0.6 to 1.1 eV too narrow, and can close."], "caution": "Some of these results are doubtful; see the notes after them.", "values": {"refractive_index_at_long_wavelengths": 2.93, "electronic_permittivity": 8.61, "refractive_index_at_589_nm": 3.71, "refractive_index_at_589_nm_by_polarisation": {"at 15° from c": 3.05, "at 37° from b": 3.39, "at 50° from a": 4.52}, "birefringence_at_long_wavelengths": 0.799, "birefringence_at_589_nm": 1.469, "abbe_number": null, "onset_of_direct_absorption_at_1_per_μm_eV": 1.82, "onset_above_band_gap_eV": 0.07, "onset_of_direct_absorption_at_10_per_μm_eV": 1.9, "direct_absorption_at_589_nm_per_μm": 16, "efficiency_of_an_ideal_solar_cell_0.5_μm_thick_by_direct_absorption_percent": 25.3}, "structure": {"cell": {"a": 9.949, "b": 10.976, "c": 11.181, "alpha": 88.1, "beta": 90.1, "gamma": 78.8}, "sites": [["Cs", "2i", 0.0539, 0.2367, 0.1093], ["Cs", "2i", 0.2001, 0.3758, 0.6047], ["Cs", "2i", 0.3839, 0.8902, 0.7617], ["Cu", "2i", 0.4209, 0.3752, 0.0578], ["Hf", "2i", 0.1909, 0.8405, 0.3559], ["Hf", "2i", 0.3913, 0.6225, 0.1352], ["Te", "2i", 0.0334, 0.0913, 0.8058], ["Te", "2i", 0.0908, 0.7513, 0.5739], ["Te", "2i", 0.105, 0.6375, 0.2085], ["Te", "2i", 0.1696, 0.0888, 0.4304], ["Te", "2i", 0.284, 0.8871, 0.1035], ["Te", "2i", 0.3073, 0.4038, 0.2616], ["Te", "2i", 0.3393, 0.5589, 0.8948], ["Te", "2i", 0.4221, 0.6344, 0.3942], ["Te", "2i", 0.4272, 0.2009, 0.9111], ["Te", "2i", 0.4617, 0.8761, 0.4326]], "relaxed_in": "r²SCAN+rVV10", "starting_structure": "a calculated one from the Materials Project"}, "ground_state": {"method": "r²SCAN+rVV10", "program": "dft", "energy_above_hull_meV_per_atom": 0, "magnetic_order": "none"}, "notes_on_the_results": {"notes": ["Every transition is moved up by 0.43 eV, which makes the least direct gap 1.82 eV, as in HSE06. The band gap in HSE06 is 1.75 eV, and without phonons nothing is absorbed between the two.", "The transition across r²SCAN+rVV10's least direct gap, at the zone-boundary point k = (0, 0.5, 0.5), is weak: its Kane energy 2|p|²/m is 0.31 eV, as a mean over polarisations. The first transition at that point whose mean Kane energy is 1 eV or more lies 0.50 eV higher. But absorption is strong just above that gap, so the transition across the least direct gap doesn't describe the edge.", "The polarisations' onsets lie close together: their spread, from where one reaches 1 per μm to where all do, is 0.06 eV.", "Up to 9 eV, the mean ε₂, smoothed by 0.1 eV, has a peak of 11 at 2.8 eV.", "Light of 589 nm lies above the direct gap, so the index there is the real part of a complex one, which we haven't tested and which can change fast with the wavelength. The mean index doesn't rise from 656 nm to 486, where it is 3.97 and 3.64, so it has no Abbe number.", "Sunlight (AM1.5G) offers 21.0 mA/cm² above the band gap of 1.75 eV, of which a film 500 nm thick on a mirror, with no reflection at its front, absorbs 18.9 by direct transitions. With only the radiative loss of a perfect absorber with that gap, a film's efficiency would be 25.3%.", "Spin–orbit coupling, which is left out, narrows the least direct gap by 0.08 eV, and may move the onsets by as much."]}, "run_times": {"this_property": ["HSE06 single point with band energies (32 atoms, 4 k-points, bands at 8 k-points): 1.9 min on 32 vCPUs (Intel Xeon).", "r²SCAN+rVV10 single point with independent-particle optics (32 atoms, 3×3×3 k-mesh, 479 bands, k·p interpolation between the k-points): 3.3 min on 16 vCPUs (Intel Xeon).", "r²SCAN+rVV10 single point with independent-particle optics (32 atoms, 3×3×3 k-mesh, 1 k-point for the optics, 75 empty bands): 3.4 min on 16 vCPUs (Intel Xeon).", "Together these used 2.8 vCPU-hours."]}}